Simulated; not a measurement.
{"formula": "Na4Li2SnO5", "space_group": "I4mm", "property": "band gap", "method": {"name": "HSE06, without phonons or spin–orbit coupling, but for the values that name the coupling", "program": "dft", "known_error": "In our tests on crystals other than halides to which it gave 4 to 6 eV, HSE06 missed 14 measured band gaps by 0.4 eV on average, nearly always too narrow, and 28 edges of absorption by as much, either way."}, "notes": ["The change that spin–orbit coupling makes to the gap is from HSE06 made self-consistent with it."], "values": {"band_gap_eV": 4.02, "gap_type": "direct", "valence_top_at": "Γ", "conduction_bottom_at": "Γ", "least_direct_gap_eV": 4.02, "band_gap_with_spin_orbit_eV": 4.02, "least_direct_gap_with_spin_orbit_eV": 4.02}, "structure": {"cell": {"a": 7.25, "c": 5.231}, "sites": [["Na", "8c", 0.2007, 0.2007, 0], ["Li", "4b", 0, 0.5, 0.1246], ["Sn", "2a", 0, 0, 0.4401], ["O", "2a", 0, 0, 0.8173], ["O", "8d", 0.2818, 0, 0.3496]], "relaxed_in": "r²SCAN", "starting_structure": "a calculated one, made by putting other elements into a structure from the Materials Project or the Crystallography Open Database and relaxing it with the learned potential PET-OMat"}, "ground_state": {"method": "r²SCAN", "program": "dft", "energy_above_hull_meV_per_atom": 25, "band_gap_eV": 2.97, "band_gap_with_spin_orbit_eV": 2.97, "magnetic_order": "none"}, "run_times": {"this_property": ["HSE06 single point with band energies (12 atoms, 5×5×5 k-mesh, bands at 5 k-points): 42 s on 16 vCPUs (Intel Xeon).", "HSE06 single point (12 atoms, 45 k-points): 6 s on 16 vCPUs (Intel Xeon).", "HSE06+SOC single point (12 atoms, 45 k-points): 1.9 min on 16 vCPUs (Intel Xeon).", "Together these used 44 vCPU-minutes."]}}